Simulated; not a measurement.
{"material": "amorphous SiO₂/largely crystalline HfO₂ with an oxide layer of 75% Zr and 25% Pr", "family": "dipole layers between amorphous silica and largely crystalline hafnia", "design": {"dopant": "Pr", "codopant": "Zr", "share": 75}, "added_cations_1e14_per_cm2": {"Pr": 1.81, "Zr": 5.44}, "method": "Learned potentials made this structure. NEP89 quenched the two films, and PET-MAD relaxed them, and then, with every mass set to 25 u, melted the middle of the stack at 5000 K, held it at 3200 K for 4.5 ps, cooled it to 1400 K in 9 ps and then to 100 K, and relaxed it. r²SCAN in our DFT code at 500 eV (PAW, Γ point, dipole correction) then relaxed it for up to 12 steps, towards 0.12 eV/Å. Atoms tagged 0 stayed where the potentials put them, and those tagged 2 moved as one body. The undoped stacks' and crystalline oxides' values were calculated beforehand in our DFT code, with the same PAW files. A threshold shift is the vacuum step of a blank, which is the same stack with a layer of HfO₂, less this stack's. The learned potential is poor for open 4f shells, so it melted La in place of Pr, and only the DFT relaxation tells the two apart. There Pr is trivalent, with its 4f electrons held in the core, so their levels are left out of the gap.", "check_against_measurements": "This method missed its check: for six elements, differences between mean shifts were 0.32 V off, where 0.25 was allowed and predicting no change gives 0.44. That supports a large change's direction, and not its size. The other quantities are unchecked. No measured shift was compared for Pr. No measured shift was compared for Zr.", "limits": "There is no silicon channel, gate metal or fixed charge, and the layer was put at the interface by hand. The potentials have no explicit long-range electrostatics. PET-MAD's energies favour large dipoles more than r²SCAN's do, so it probably exaggerates differences between layers. The slab's free faces can set its gap. The melt's height is fixed by an assumed volume for each oxide, which the added thickness mostly repeats.", "note": "This is one small glass. Its step scatters from glass to glass by 0.6 to 1.2 V, depending on the layer, so only the mean of many is a prediction. A state's shares are as our DFT code divides it among the atoms, and another division would give other shares.", "caution": "Some of these results are doubtful; see the notes after them.", "zero_of_the_shifts": "The blank only adds HfO₂ to HfO₂, which should shift nothing, yet its vacuum step lies 0.26 ± 0.05 V from that of the stack with no layer, for an unknown cause. So the zero of these shifts is unsure by about that much, and those from the blank were mostly more negative than the measured ones.", "threshold_shift_of_all_cells_V": {"mean": -0.261, "standard_error": 0.068, "cells": 128, "mean_from_the_stack_with_no_layer": 0.004}, "r2SCAN": {"vacuum_step_hafnia_less_silica_eV": -0.375, "slab_gap_eV": 3.788, "highest_filled_state_shares": {"O": 0.96, "Si": 0.0, "Hf": 0.03, "Zr": 0.0, "Pr": 0.0}, "lowest_empty_state_shares": {"O": 0.36, "Si": 0.02, "Hf": 0.05, "Zr": 0.56, "Pr": 0.01}, "threshold_shift_V": -1.32, "largest_force_left_eV_per_angstrom": 0.077, "dopants": {"Pr": {"effective_coordination_number": 6.31, "oxygen_bond_angstrom": 2.462, "share_of_its_oxygens_on_Si": 0.0, "share_of_its_oxygens_on_Hf": 0.83}, "Zr": {"effective_coordination_number": 4.76, "oxygen_bond_angstrom": 2.049, "share_of_its_oxygens_on_Si": 0.2, "share_of_its_oxygens_on_Hf": 0.72}}, "Si_O_Si_bridges": 45, "oxygens_on_one_Si": 6, "O_O_bonds": 0}, "structure_from_the_learned_potentials": {"cell_angstrom": [10.5, 10.5, 29.0], "elements": "O O O O O Si Si O O O O O O O Si O O Si O O O Si Si Si Si O O Si O O O Si O Si O O O O O O O Si O O O Si O Si O O Si Si O O Si O Si O O Si Si O O O Si O Si O O Si O Si O O O O Hf Hf O Hf Hf O O O O O O O O Hf O O Hf Hf O Hf O Hf Hf O O O Hf O Hf Hf O Hf O Hf O O O O Hf O Hf Hf O Hf O Hf O Hf O O O O O O O O O O O O O O O Hf Hf Hf O O Zr O O Zr Zr O O Zr O O O O O O O Pr O O Zr O Zr Pr O", "tags": "00010000110000011110000101110100111110010010011010111110110100111001111021121221221111122221212221111121122211212212122211121112221211222121211211111111111111111111111", "positions_angstrom": [[8.595, 2.858, 5.165], [7.49, 2.323, 7.475], [4.572, 2.184, 7.759], [4.587, 6.283, 11.962], [8.938, 7.068, 8.416], [7.246, 3.088, 6.066], [4.482, 1.883, 6.17], [7.182, 4.684, 6.348], [1.714, 3.781, 14.94], [4.533, 0.101, 9.555], [0.291, 10.341, 7.829], [3.583, 8.041, 5.713], [9.866, 8.601, 6.123], [5.073, 6.066, 6.277], [10.054, 2.414, 5.767], [8.0, 2.98, 11.54], [2.006, 5.634, 11.986], [4.586, 1.705, 9.342], [3.488, 1.326, 12.81], [5.875, 2.416, 5.486], [7.478, 7.368, 6.314], [3.532, 6.531, 6.317], [8.811, 2.454, 8.397], [4.583, 7.912, 11.787], [6.568, 6.095, 6.851], [8.9, 3.788, 9.272], [2.09, 9.444, 10.241], [4.821, 1.667, 13.796], [2.935, 6.519, 7.837], [3.452, 4.979, 9.881], [10.207, 0.818, 5.429], [3.209, 9.513, 6.3], [3.728, 3.753, 12.173], [0.786, 9.078, 11.093], [10.176, 6.319, 13.992], [4.743, 0.204, 14.507], [8.969, 1.147, 9.306], [2.65, 5.409, 5.503], [6.499, 6.269, 8.472], [5.93, 2.163, 10.163], [4.184, 0.282, 5.925], [2.167, 3.931, 6.044], [1.006, 5.783, 9.549], [8.343, 9.506, 7.942], [10.048, 2.59, 7.377], [7.69, 6.787, 9.477], [6.116, 1.83, 12.857], [9.527, 10.202, 8.839], [7.783, 5.633, 10.617], [0.786, 3.398, 5.341], [3.493, 5.198, 11.493], [2.857, 2.427, 11.736], [10.004, 9.529, 10.221], [4.287, 8.135, 10.186], [0.666, 5.912, 11.138], [2.064, 4.099, 7.678], [3.511, 9.356, 9.456], [4.679, 2.871, 14.833], [1.741, 9.798, 5.705], [8.649, 4.271, 10.781], [8.673, 8.107, 7.147], [3.147, 9.31, 7.903], [0.351, 7.502, 11.476], [5.964, 8.601, 12.256], [7.393, 9.08, 11.659], [3.262, 2.797, 5.639], [2.335, 5.307, 8.749], [7.542, 8.17, 10.317], [7.348, 0.188, 11.31], [6.892, 1.755, 11.433], [8.439, 8.86, 12.906], [0.245, 10.005, 6.239], [3.85, 2.696, 23.769], [5.117, 2.963, 20.133], [4.982, 5.846, 20.108], [1.408, 2.696, 23.829], [8.91, 0.976, 19.639], [2.558, 4.445, 23.404], [9.058, 7.945, 21.815], [0.063, 4.994, 15.409], [10.469, 6.194, 22.305], [9.099, 9.7, 23.765], [9.177, 0.956, 13.64], [9.914, 1.042, 17.774], [2.753, 9.664, 19.829], [3.837, 6.117, 15.79], [1.346, 0.724, 14.924], [9.098, 2.699, 23.767], [6.657, 2.697, 23.822], [2.557, 0.945, 23.402], [6.338, 0.947, 22.004], [7.054, 0.928, 15.898], [7.804, 4.446, 23.396], [3.363, 4.427, 19.679], [1.408, 9.693, 23.828], [10.471, 2.697, 22.299], [9.06, 0.953, 21.811], [6.72, 4.203, 19.517], [1.05, 2.692, 18.649], [8.415, 5.225, 19.251], [4.767, 8.228, 17.534], [4.952, 0.759, 17.942], [2.557, 7.944, 23.405], [2.635, 2.545, 19.973], [0.818, 10.468, 16.8], [5.219, 6.197, 22.295], [6.333, 4.447, 22.005], [7.804, 7.946, 23.397], [5.19, 9.751, 20.241], [4.734, 7.934, 19.533], [3.81, 0.947, 21.817], [6.761, 8.793, 15.662], [6.657, 6.198, 23.82], [3.85, 9.699, 23.774], [8.527, 8.103, 19.733], [3.809, 7.951, 21.818], [1.368, 8.322, 19.638], [7.807, 0.947, 23.394], [1.086, 0.946, 22.013], [10.473, 9.694, 22.298], [0.018, 6.762, 20.093], [10.153, 5.64, 18.364], [10.379, 3.75, 17.369], [5.22, 2.697, 22.296], [3.368, 3.841, 17.725], [2.876, 7.047, 18.862], [10.358, 2.392, 20.162], [1.084, 4.448, 22.018], [1.41, 6.194, 23.835], [3.853, 6.197, 23.771], [0.925, 9.678, 12.599], [6.658, 9.698, 23.823], [1.642, 8.248, 14.803], [10.313, 9.597, 20.155], [9.055, 4.453, 21.812], [3.806, 4.451, 21.815], [9.099, 6.196, 23.776], [6.702, 7.466, 19.195], [1.086, 7.941, 22.016], [2.741, 7.524, 16.725], [5.219, 9.698, 22.299], [2.755, 9.828, 14.07], [7.849, 9.882, 19.336], [6.335, 7.948, 22.006], [3.805, 0.87, 19.565], [3.478, 8.602, 12.706], [2.074, 1.074, 17.863], [8.021, 10.166, 14.727], [10.378, 8.214, 13.846], [1.198, 8.743, 17.676], [6.333, 4.462, 17.623], [5.281, 10.04, 16.48], [3.251, 2.175, 10.176], [1.377, 4.67, 19.261], [1.124, 6.145, 16.751], [3.261, 9.494, 16.026], [7.708, 2.472, 19.08], [8.82, 5.394, 16.398], [1.289, 2.439, 12.042], [8.064, 2.979, 16.684], [9.579, 3.326, 14.737], [9.173, 7.508, 17.986], [3.46, 4.178, 15.821], [9.698, 9.37, 15.447], [0.252, 2.06, 13.789], [7.066, 6.793, 16.971], [10.012, 4.826, 11.493]]}, "structure_after_r2SCAN": {"cell_angstrom": [10.5, 10.5, 29.0], "elements": "O O O O O Si Si O O O O O O O Si O O Si O O O Si Si Si Si O O Si O O O Si O Si O O O O O O O Si O O O Si O Si O O Si Si O O Si O Si O O Si Si O O O Si O Si O O Si O Si O O O O Hf Hf O Hf Hf O O O O O O O O Hf O O Hf Hf O Hf O Hf Hf O O O Hf O Hf Hf O Hf O Hf O O O O Hf O Hf Hf O Hf O Hf O Hf O O O O O O O O O O O O O O O Hf Hf Hf O O Zr O O Zr Zr O O Zr O O O O O O O Pr O O Zr O Zr Pr O", "tags": "00010000110000011110000101110100111110010010011010111110110100111001111021121221221111122221212221111121122211212212122211121112221211222121211211111111111111111111111", "positions_angstrom": [[8.595, 2.858, 5.165], [7.49, 2.323, 7.475], [4.572, 2.184, 7.759], [4.57, 6.227, 11.949], [8.938, 7.068, 8.416], [7.246, 3.088, 6.066], [4.482, 1.883, 6.17], [7.182, 4.684, 6.348], [1.447, 3.622, 14.667], [4.516, 0.083, 9.574], [0.291, 10.341, 7.829], [3.583, 8.041, 5.713], [9.866, 8.601, 6.123], [5.073, 6.066, 6.277], [10.054, 2.414, 5.767], [7.933, 2.968, 11.518], [1.979, 5.634, 11.961], [4.548, 1.688, 9.33], [3.381, 1.239, 12.678], [5.875, 2.416, 5.486], [7.478, 7.368, 6.314], [3.532, 6.531, 6.317], [8.811, 2.454, 8.397], [4.504, 7.858, 11.757], [6.568, 6.095, 6.851], [8.845, 3.796, 9.255], [2.056, 9.427, 10.207], [4.68, 1.568, 13.702], [2.935, 6.519, 7.837], [3.446, 4.966, 9.87], [10.207, 0.818, 5.429], [3.209, 9.513, 6.3], [3.616, 3.687, 12.13], [0.755, 9.038, 11.047], [9.994, 6.266, 13.758], [4.585, 0.105, 14.401], [8.982, 1.151, 9.306], [2.65, 5.409, 5.503], [6.499, 6.269, 8.472], [5.875, 2.179, 10.145], [4.184, 0.282, 5.925], [2.167, 3.931, 6.044], [0.993, 5.762, 9.526], [8.343, 9.506, 7.942], [10.048, 2.59, 7.377], [7.683, 6.784, 9.471], [6.012, 1.777, 12.816], [9.527, 10.202, 8.839], [7.791, 5.65, 10.626], [0.786, 3.398, 5.341], [3.456, 5.156, 11.485], [2.744, 2.372, 11.646], [9.965, 9.498, 10.202], [4.231, 8.078, 10.15], [0.636, 5.879, 11.113], [2.064, 4.099, 7.678], [3.493, 9.338, 9.457], [4.461, 2.768, 14.723], [1.741, 9.798, 5.705], [8.611, 4.256, 10.774], [8.673, 8.107, 7.147], [3.147, 9.31, 7.903], [0.303, 7.468, 11.403], [5.86, 8.608, 12.194], [7.29, 9.074, 11.596], [3.262, 2.797, 5.639], [2.335, 5.307, 8.749], [7.463, 8.178, 10.255], [7.274, 0.18, 11.249], [6.822, 1.745, 11.412], [8.324, 8.792, 12.818], [0.245, 10.005, 6.239], [3.415, 2.539, 23.502], [4.729, 2.803, 19.856], [4.648, 5.635, 19.853], [0.973, 2.538, 23.562], [8.531, 0.812, 19.358], [2.123, 4.288, 23.136], [8.623, 7.787, 21.548], [-0.207, 4.866, 15.131], [10.034, 6.037, 22.038], [8.664, 9.543, 23.498], [9.057, 0.794, 13.562], [9.631, 0.942, 17.532], [2.208, 9.692, 19.753], [3.58, 5.969, 15.618], [1.19, 0.622, 14.813], [8.663, 2.542, 23.5], [6.222, 2.54, 23.555], [2.122, 0.787, 23.135], [5.902, 0.79, 21.737], [6.85, 0.825, 15.78], [7.369, 4.289, 23.129], [2.997, 4.272, 19.446], [0.973, 9.536, 23.561], [10.036, 2.539, 22.032], [8.625, 0.796, 21.544], [6.355, 4.033, 19.251], [0.698, 2.55, 18.423], [8.161, 4.795, 18.78], [4.598, 8.02, 17.319], [4.61, 0.634, 17.743], [2.122, 7.786, 23.138], [2.231, 2.434, 19.786], [0.554, 10.318, 16.632], [4.784, 6.04, 22.028], [5.898, 4.29, 21.738], [7.369, 7.789, 23.13], [4.766, 9.55, 19.959], [4.561, 7.705, 19.281], [3.375, 0.79, 21.55], [6.597, 8.662, 15.488], [6.222, 6.04, 23.553], [3.415, 9.542, 23.507], [8.284, 8.01, 19.415], [3.374, 7.794, 21.551], [1.115, 8.17, 19.49], [7.372, 0.79, 23.127], [0.651, 0.789, 21.746], [10.038, 9.537, 22.031], [-0.392, 6.633, 19.812], [9.865, 5.495, 18.082], [10.15, 3.617, 17.037], [4.785, 2.539, 22.029], [2.975, 3.635, 17.503], [2.617, 6.959, 18.673], [9.947, 2.256, 19.894], [0.649, 4.29, 21.75], [0.975, 6.037, 23.568], [3.418, 6.04, 23.504], [0.84, 9.642, 12.543], [6.223, 9.54, 23.556], [1.487, 8.139, 14.677], [9.906, 9.43, 19.89], [8.62, 4.295, 21.545], [3.371, 4.294, 21.548], [8.664, 6.039, 23.509], [6.496, 7.16, 19.022], [0.65, 7.784, 21.749], [2.482, 7.387, 16.531], [4.784, 9.54, 22.032], [2.609, 9.756, 13.991], [7.507, 9.722, 18.854], [5.9, 7.791, 21.739], [3.395, 0.762, 19.325], [3.356, 8.507, 12.64], [1.785, 0.938, 17.713], [7.855, 10.069, 14.664], [10.228, 8.153, 13.731], [0.935, 8.595, 17.514], [5.957, 4.335, 17.365], [5.112, 9.912, 16.365], [3.179, 2.156, 10.092], [1.03, 4.557, 19.023], [0.872, 6.003, 16.488], [3.088, 9.369, 15.919], [7.292, 2.259, 18.827], [8.524, 5.245, 16.039], [1.171, 2.352, 11.892], [7.839, 2.94, 16.53], [9.325, 3.224, 14.428], [8.842, 7.309, 17.679], [3.164, 4.042, 15.636], [9.544, 9.253, 15.364], [0.109, 1.963, 13.641], [6.775, 6.607, 16.724], [10.008, 4.763, 11.445]]}, "notes_on_the_results": {"known_limit": "Where our DFT code holds a lanthanide's 4f shell in the core, it uses pslibrary's PAW files with an added f projector. That projector was set by agreement with VASP, so a repeat in VASP isn't wholly independent. "}, "run_times": ["melt and quench of 2 cells with the learned potential PET-MAD, 64 runs (167 atoms): 2,138 to 7,939 s each on 4 vCPUs (AMD EPYC, Intel Xeon).", "r²SCAN relaxation in our DFT code, 128 runs (167 atoms): 136 to 1,283 s each on 16 vCPUs (AMD EPYC, Intel Xeon).", "HSE06 single point in our DFT code, 4 runs (167 atoms): 531 to 1,352 s each on 16 vCPUs (AMD EPYC, Intel Xeon)."]}